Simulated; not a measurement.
{"formula": "Sc3Pt4Al7", "space_group": "C2/m", "property": "electric field gradients and quadrupole couplings", "method": {"name": "r²SCAN", "program": "dft", "known_error": "These runs use's own PAW data, which differ from the ground state's."}, "notes": ["The gradients are for atoms at rest. Vzz is the tensor's principal value of largest size. A coupling is the size of eQVzz/h, for the isotope's tabulated quadrupole moment Q (Stone, IAEA, INDC(NDS)-0833, 2021). A site's number counts its element's sites in the structure's order.", "Spin–orbit coupling is left out, which can move the gradients at and beside Pt. In our tests it moved some heavy elements' by next to nothing, and Bi's in Bi₂Se₃ by over half."], "values": {"sites": {"Sc1": {"Vzz_1e21_V_per_m2": 3.15, "asymmetry": 0.71, "isotope": "45Sc", "quadrupole_coupling_size_MHz": 16.8, "highest_NQR_line_MHz": 3.4}, "Sc2": {"Vzz_1e21_V_per_m2": 2.95, "asymmetry": 0.2, "isotope": "45Sc", "quadrupole_coupling_size_MHz": 15.7, "highest_NQR_line_MHz": 3.34}, "Pt1": {"Vzz_1e21_V_per_m2": -15.2, "asymmetry": 0.67, "Vzz_axis": "along b"}, "Pt2": {"Vzz_1e21_V_per_m2": 15.2, "asymmetry": 0.26, "Vzz_axis": "towards a neighbouring Al"}, "Al1": {"Vzz_1e21_V_per_m2": -2.52, "asymmetry": 0.39, "isotope": "27Al", "quadrupole_coupling_size_MHz": 8.93, "highest_NQR_line_MHz": 2.61}, "Al2": {"Vzz_1e21_V_per_m2": 2.72, "asymmetry": 0.02, "isotope": "27Al", "quadrupole_coupling_size_MHz": 9.64, "highest_NQR_line_MHz": 2.89}, "Al3": {"Vzz_1e21_V_per_m2": 1.39, "asymmetry": 0.09, "isotope": "27Al", "quadrupole_coupling_size_MHz": 4.92, "highest_NQR_line_MHz": 1.47}, "Al4": {"Vzz_1e21_V_per_m2": 2.21, "asymmetry": 0.68, "isotope": "27Al", "quadrupole_coupling_size_MHz": 7.82, "highest_NQR_line_MHz": 2.18}}}, "structure": {"cell": {"a": 15.106, "b": 4.187, "c": 9.248, "beta": 125.61}, "sites": [["Sc", "2a", 0, 0, 0], ["Sc", "4i", 0.3037, 0, 0.2995], ["Pt", "4i", 0.113, 0, 0.8372], ["Pt", "4i", 0.337, 0, 0.7228], ["Al", "2c", 0, 0, 0.5], ["Al", "4i", 0.1534, 0, 0.4191], ["Al", "4i", 0.3162, 0, 0.9733], ["Al", "4i", 0.494, 0, 0.6991]], "relaxed_in": "r²SCAN", "starting_structure": "a calculated one from the Alexandria database"}, "ground_state": {"method": "r²SCAN", "program": "dft", "energy_above_hull_meV_per_atom": 56, "magnetic_order": "none"}, "notes_on_the_results": {"notes": ["By Löwdin's projections in the DFT code, Pt1's d orbitals hold 9.04 electrons, and dxy + dx²−y² − (dxz + dyz)/2 − dz² is +0.03, with z along the axis of Vzz; Pt2's d orbitals hold 9.05 electrons, and dxy + dx²−y² − (dxz + dyz)/2 − dz² is −0.04, with z along the axis of Vzz. These counts move charge from anions to cations, so they compare only between sites with like neighbours, and to about 0.03 electron. A positive imbalance makes Vzz more positive, but uneven p orbitals, which aren't counted, often outweigh it.", "The gradient at Pt1 and Pt2 is what is left of large parts that cancel.", "At Sc1, Sc2, Al1, Al2, Al3 and Al4, a coarser mesh of k-points may change the gradient by up to a quarter, or by 0.04 × 10²¹ V/m² where it is small.", "We haven't compared a gradient at Pt1 and Pt2 with measurement, so the known error doesn't cover it."]}, "run_times": {"this_property": ["r²SCAN single point with electric field gradients (14 atoms, 800 k-points): 81 s on 4 vCPUs (Intel Xeon).", "r²SCAN single point with electric field gradients on a coarser k-mesh as a check (14 atoms, 400 k-points): 80 s on 4 vCPUs (Intel Xeon).", "r²SCAN single point (14 atoms, 400 k-points): 17 s on 16 vCPUs (AMD EPYC).", "Together these used 15 vCPU-minutes."]}}